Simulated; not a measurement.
{"formula": "Y(OH)3", "space_group": "R-3", "property": "refractive index and optical absorption", "method": {"name": "r²SCAN by independent particles, moved to HSE06's gap, without excitons, local fields, phonons or spin–orbit coupling", "program": "dft", "known_error": "In our tests on 54 crystals with direct gaps over 1.2 eV, it missed the refractive index measured below the gap by 3% on average, while Abbe numbers were about a quarter too high, and absorption near the edge was often only half the measured."}, "notes": ["The onsets share the error of HSE06's gap. In our tests on 19 crystals other than halides to which it gave over 6 eV, HSE06 missed the measured gap, mostly an edge of absorption, by 0.65 eV on average, and was usually too narrow.", "The remaining notes are on the crystal's structure and ground state.", "The gap in r²SCAN is typically 20 to 30% too narrow, by our tests."], "values": {"refractive_index_at_long_wavelengths": 1.63, "electronic_permittivity": 2.65, "refractive_index_at_589_nm": 1.64, "birefringence_at_long_wavelengths": 0.003, "birefringence_at_589_nm": 0.003, "abbe_number": 62, "onset_of_direct_absorption_at_1_per_μm_eV": 6.92, "onset_above_band_gap_eV": 0.21, "onset_of_direct_absorption_at_10_per_μm_eV": 7.8, "direct_absorption_at_589_nm_per_μm": 0, "efficiency_of_an_ideal_solar_cell_0.5_μm_thick_by_direct_absorption_percent": 0.0}, "structure": {"cell": {"a": 11.744, "c": 7.251}, "sites": [["Y", "3a", 0, 0, 0], ["Y", "9e", 0.5, 0, 0], ["O", "18f", 0.0016, 0.1658, 0.1672], ["O", "18f", 0.0509, 0.2656, 0.6038], ["H", "18f", 0.0378, 0.7956, 0.9124], ["H", "18f", 0.0919, 0.2271, 0.6813]], "relaxed_in": "r²SCAN", "starting_structure": "a guess, made by putting other elements into another crystal's structure, and relaxing or resizing it with learned potentials"}, "ground_state": {"method": "r²SCAN", "program": "dft", "energy_above_hull_meV_per_atom": 19, "magnetic_order": "none"}, "notes_on_the_results": {"notes": ["Every transition is moved up by 1.22 eV, which makes the least direct gap 6.85 eV, as in HSE06. The band gap in HSE06 is 6.71 eV, and without phonons nothing is absorbed between the two.", "The transition across r²SCAN's least direct gap, at Γ, is weak: its Kane energy 2|p|²/m is 0.28 eV, as a mean over polarisations (0.00 across c and 0.83 along c). The first transition at that point whose mean Kane energy is 1 eV or more lies 0.04 eV higher.", "The polarisations' onsets lie close together: their spread, from where one reaches 1 per μm to where all do, is 0.06 eV.", "Up to 14 eV, the mean ε₂, smoothed by 0.1 eV, has peaks of 3.7 at 9.2 eV and 3.8 at 12.8 eV.", "The remaining notes are on the crystal's structure and ground state.", "The crystal lies 19 meV per atom above another structure of this formula, a measured one (COD 4031388) in space group P6_3/m."]}, "run_times": {"this_property": ["HSE06 single point with band energies (28 atoms, 3×3×3 k-mesh, bands at 4 k-points): 15 s on 16 vCPUs (Intel Xeon).", "r²SCAN single point with independent-particle optics (28 atoms, 4×4×4 k-mesh, 158 bands, k·p interpolation between the k-points): 89 s on 4 vCPUs (Intel Xeon).", "r²SCAN single point with independent-particle optics (28 atoms, 4×4×4 k-mesh, 1 k-point for the optics, 70 empty bands): 24 s on 4 vCPUs (Intel Xeon).", "Together these used 12 vCPU-minutes."]}}